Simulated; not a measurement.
{"formula": "La6Zn5Sb", "space_group": "Cmmm", "property": "optical response and colour of a metal", "method": {"name": "r²SCAN", "program": "dft", "known_error": "In our tests on 21 metals, its reflectance near 633 nm missed the measured one by 4 percentage points in the median, but by 19 to 28 in copper, TiN and AuAl₂, and in an earlier test by 38 in VN."}, "notes": ["The spectrum is that of independent particles, without local fields or spin–orbit coupling. The free electrons' damping isn't calculated, but taken as 0.1 eV. The transitions between bands are smeared by 0.1 eV, and their lifetimes, which would smooth peaks and dips, are left out.", "A reflectance is a flat surface's at normal incidence, and the colour is that of its mirror reflection in daylight. They and ε are means over polarisations. The film is free-standing and has that mean ε, and the sunlight is AM1.5G. The sphere is far smaller than the wavelength, and a value for a range is a mean over photon energy.", "r²SCAN misplaces the f levels of La, so the transitions from or to them are unreliable.", "The lowest plasmon is taken as the first energy at which ε₁ rises through zero with an ε₂ under 2, or under 5 if that zero is sharp. The strongest peak of energy loss can lie far higher. Over 8 eV ε₁ often grazes zero, so the plasmon can be many eV wide, and another zero could have counted. Its energy hasn't been tested against measurement."], "structure": {"cell": {"a": 5.351, "b": 16.225, "c": 7.567}, "sites": [["La", "4k", 0, 0, 0.2465], ["La", "8n", 0, 0.3314, 0.2387], ["Zn", "2b", 0.5, 0, 0], ["Zn", "4i", 0, 0.1633, 0], ["Zn", "4j", 0, 0.1816, 0.5], ["Sb", "2c", 0.5, 0, 0.5]], "relaxed_in": "r²SCAN", "starting_structure": "a calculated one from the Alexandria database"}, "values": {"unscreened_plasma_energy_of_free_electrons_eV": 2.38, "least_unscreened_plasma_energy_over_polarisations_eV": 2.23, "polarisation_of_plasmon_and_onset": "none, as they are those of the mean ε", "lowest_plasmon_eV": 12.12, "interband_onset_eV": null, "reflectance_percent": {"450 nm": 48, "550 nm": 61, "633 nm": 63, "650 nm": 63}, "permittivity_at_633_nm": {"ε1": -8.0, "ε2": 21}, "interband_ε2": {"0.5 eV": 50, "0.75 eV": 35, "1 eV": 40, "1.25 eV": 39, "1.5 eV": 33, "2 eV": 20, "3 eV": 11, "5 eV": 5.5}, "plasmonic_quality_−ε1/ε2_at_633_nm": 0.38, "colour_CIELAB": {"L*": 82, "a*": -3, "b*": 10, "C*": 11}, "sunlight_absorbed_by_an_opaque_piece_percent": 40, "daylight_through_a_10_nm_film_percent": 26, "width_of_hyperbolic_range_eV": 0.0, "absorption_of_a_small_sphere_in_water_um2_per_um3": {"400 to 700 nm": 20, "700 to 1350 nm": 4.2}, "mean_interband_ε2_from_800_to_2500_nm": 38}, "ground_state": {"method": "r²SCAN", "program": "dft", "energy_above_hull_meV_per_atom": 53, "magnetic_order": "none"}, "notes_on_the_results": {"notes": ["The free electrons' plasma energy is 2.38 eV (2.5 along a, 2.2 along b and 2.4 along c). The mean ε₁ first rises through zero at 0.60 eV, but with an ε₂ of 43 that is too damped to count as a plasmon. The lowest zero that is sharp, or has little loss, is the plasmon at 12.12 eV.", "The mean ε₂ of the transitions between bands is already over 1 at 0.3 eV, the lowest energy that is looked at, so no onset is given. A clear window, in which it stays under 1 just above the plasmon, is looked for only where the plasmon lies under 5 eV.", "At 633 nm, depending on the polarisation, it reflects 60% along a, 63% along b and 64% along c, a contrast of 4 points.", "The absorption of a small sphere of it in water has no strong, clear peak between 0.5 and 5 eV, but rises to 82 μm² per μm³ by 5 eV. The sphere's plasmon needs ε₁ near −3.5 and a small ε₂.", "From 0.48 eV to 0.70 eV, ε₁ is negative for one polarisation and positive for another, and that is the widest of several such stretches. But to count as hyperbolic it has to be larger in size than ε₂ in both, and no such range is 0.05 eV wide. Within that stretch it comes nearest at 0.57 eV, where ε is −9.1 + 48i along a, −5.7 + 48i along b and 8.5 + 41i along c."]}, "run_times": {"this_property": ["r²SCAN single point with independent-particle optics (12 atoms, 200 k-points, 100-point k-mesh for the optics, 234 bands, k·p interpolation between the k-points): 3.4 min on 4 vCPUs (AMD EPYC)."]}}